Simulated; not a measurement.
{"material": "amorphous Si₆₆Al₃₄ oxide", "family": "silicate glasses and oxynitrides", "design": {"base": "Si", "second": "Al", "second_percent": 34, "third": null, "third_percent": 0, "fourth": null, "fourth_percent": 0, "nitrogen": 0}, "nominal_atomic_percent": {"Al": 12.01, "O": 64.66, "Si": 23.32}, "method": "One cell of this glass, which learned potentials quenched from the melt and DFT then relaxed. One cell's values scatter about the glass's. Springs kept the hot anions from pairing. So fast a quench leaves more disorder than a real glass has, and the composition may really crystallise or unmix. VASP then calculated the cells in r²SCAN+rVV10 at one k-point, without spin. A learned potential proposes how the ions follow a strain or a field, and directions in which it slides are pinned. That can leave one cell's modulus a fifth too high. The moduli are Voigt's averages, an upper bound. Neighbours are counted within 1.32 times the cation's usual distance to its three nearest anions, and their means are over the cations. The mean bond length averages each kind of bond's median. The formation energy is from the elements' crystals and molecules, with no correction. The electrons' responses are plain r²SCAN's. The spectrum is of independent electrons on a finer mesh, with the empty bands raised by HSE06's shift. Tauc's line is fitted where α is 30,000 to 200,000 per cm, and no gap is given where it ends well below the cells' lowest transitions. The index is at 633 nm, from ε∞ in a finite field, with that spectrum's dispersion.", "check_against_measurements": {"summary": "Against measurements on dense films and bulk glasses of oxides and oxynitrides, this method's mean error, and its root-mean-square error in a change, were: density 1% low and 5% (45 cases); Young's modulus 18% low and 21% (29 cases); index 1% high and 3% (34 cases); dielectric constant κ 3% low and 37% (76 cases); Tauc gap 13% low and 23% (31 cases, and 1 with no value). Over amorphous materials of all sorts, they were 1% high and 2% for 50 bond lengths, and 1% high and 13% for 53 coordination numbers. No formation energy or thermal conductivity was compared.", "properties": {"density": {"bar": "met", "least_change_taken_as_resolved": "12%"}, "Young's modulus": {"bar": "missed, with an error in a change of 21% (23% among films), against a bar of 11% and 64% for predicting no change", "least_change_taken_as_resolved": "26%"}, "refractive index": {"bar": "missed, with an error in a change of 4.1% among films, against a bar of 3.5% and 19% for predicting no change", "least_change_taken_as_resolved": "7%"}, "dielectric constant κ": {"bar": "missed, with an error in a change of 37% (45% among films), against a bar of 15% and 90% for predicting no change", "least_change_taken_as_resolved": "45%"}, "Tauc gap": {"bar": "missed, with an error in a change of 23%, against a bar of 9% and 39% for predicting no change", "least_change_taken_as_resolved": "26%"}, "mean bond length": {"bar": "missed, with an error in a change of 2.7% among films, against a bar of 2% and 22% for predicting no change", "least_change_taken_as_resolved": "4%"}, "mean coordination number": {"bar": "missed, with an error in a change of 13% (15% among films), against a bar of 10% and 69% for predicting no change", "least_change_taken_as_resolved": "17%"}}}, "atoms_in_the_cell": {"Al": 12, "O": 64, "Si": 23}, "density_g_per_cm3": 2.353, "youngs_modulus_gpa": 85.048, "mean_coordination": 4.029, "mean_bond_length_angstrom": 1.666, "formation_energy_ev_per_atom": -3.001, "static_dielectric_constant": 4.575, "refractive_index": 1.502, "tauc_gap_ev": 6.305, "bulk_modulus_gpa": 58.16, "shear_modulus_gpa": 33.849, "electronic_dielectric_constant": 2.23, "hse06_gap_between_levels_at_gamma_ev": 5.592, "failures": [], "structure_from_the_learned_potential": {"cubic_cell_side_angstrom": 11.21, "positions_angstrom": {"Al": [[6.095, 0.55, 7.62], [6.712, 4.411, 3.019], [7.425, 10.47, 10.415], [7.704, 10.009, 5.274], [5.193, 9.879, 4.999], [6.765, 9.772, 2.238], [2.488, 7.033, 1.636], [2.974, 1.635, 8.087], [1.488, 5.725, 10.038], [3.27, 11.134, 3.447], [3.297, 7.631, 9.66], [10.536, 9.146, 6.163]], "O": [[8.448, 0.64, 10.245], [6.219, 10.648, 9.094], [6.137, 8.302, 1.562], [8.369, 6.97, 8.25], [8.461, 9.786, 2.214], [1.54, 10.813, 3.052], [9.392, 0.971, 1.422], [6.304, 10.601, 6.306], [10.194, 0.008, 3.655], [8.327, 4.07, 3.478], [4.201, 11.101, 10.656], [10.22, 5.555, 6.85], [4.771, 1.726, 1.366], [6.402, 10.833, 0.747], [8.154, 6.148, 10.699], [3.99, 9.024, 8.912], [3.755, 5.829, 4.642], [3.731, 10.725, 4.995], [9.921, 5.154, 1.547], [7.863, 5.938, 5.842], [1.279, 6.213, 5.638], [4.315, 0.405, 8.04], [8.624, 6.64, 3.282], [4.245, 6.763, 2.264], [0.43, 9.878, 9.869], [3.292, 1.762, 3.616], [1.779, 8.563, 1.766], [9.154, 10.194, 6.092], [3.217, 3.728, 1.879], [3.012, 4.817, 6.861], [4.726, 8.265, 4.486], [5.395, 3.363, 3.394], [9.513, 3.078, 11.144], [6.526, 2.182, 7.956], [0.001, 4.919, 10.294], [6.233, 6.098, 3.871], [5.378, 4.623, 7.963], [0.921, 1.467, 4.683], [3.329, 3.166, 8.872], [6.489, 10.425, 3.852], [3.707, 7.836, 0.162], [10.19, 7.666, 10.033], [5.606, 6.298, 10.992], [1.739, 5.824, 2.731], [11.028, 1.143, 10.516], [1.483, 7.492, 9.62], [1.795, 11.022, 0.454], [2.85, 1.973, 6.397], [10.289, 7.661, 5.255], [10.843, 9.97, 1.439], [0.685, 3.616, 1.249], [8.041, 4.349, 7.855], [0.624, 10.109, 5.464], [2.216, 5.66, 0.425], [7.857, 8.81, 10.216], [1.931, 0.691, 9.074], [4.188, 10.557, 2.092], [10.579, 5.206, 4.208], [11.127, 8.55, 7.687], [7.344, 8.337, 4.968], [6.777, 4.717, 1.348], [2.084, 3.823, 4.646], [3.197, 5.823, 9.193], [6.688, 3.977, 10.053]], "Si": [[8.651, 5.718, 7.241], [9.668, 10.792, 2.185], [0.135, 8.449, 9.229], [2.284, 2.266, 4.964], [3.784, 4.558, 8.228], [1.88, 4.597, 1.706], [4.729, 6.816, 3.893], [8.597, 7.439, 9.808], [9.551, 1.448, 11.09], [2.49, 5.206, 5.4], [6.673, 3.718, 8.44], [1.016, 0.12, 10.232], [4.846, 0.186, 0.887], [10.877, 6.196, 5.47], [10.584, 4.201, 0.405], [0.43, 11.18, 4.346], [7.655, 6.864, 4.55], [4.236, 2.704, 2.548], [6.872, 5.228, 11.073], [9.409, 5.203, 3.094], [4.56, 10.483, 9.216], [1.216, 10.017, 1.582], [5.091, 7.342, 0.893]]}}, "structure_relaxed_by_dft": {"cubic_cell_side_angstrom": 11.205, "positions_angstrom": {"Al": [[6.1, 0.548, 7.618], [6.704, 4.406, 3.024], [7.418, 10.458, 10.416], [7.7, 10.001, 5.287], [5.19, 9.879, 4.996], [6.766, 9.763, 2.235], [2.488, 7.03, 1.619], [2.977, 1.636, 8.083], [1.488, 5.722, 10.026], [3.263, 11.127, 3.446], [3.295, 7.628, 9.641], [10.534, 9.143, 6.174]], "O": [[8.442, 0.631, 10.24], [6.219, 10.646, 9.092], [6.127, 8.298, 1.559], [8.368, 6.972, 8.248], [8.459, 9.769, 2.179], [1.54, 10.799, 3.057], [9.373, 0.98, 1.428], [6.294, 10.593, 6.306], [10.186, 11.194, 3.649], [8.324, 4.067, 3.467], [4.197, 11.096, 10.651], [10.219, 5.557, 6.848], [4.761, 1.728, 1.362], [6.394, 10.822, 0.749], [8.153, 6.131, 10.692], [3.994, 9.02, 8.904], [3.759, 5.827, 4.637], [3.726, 10.72, 4.995], [9.916, 5.155, 1.54], [7.855, 5.934, 5.841], [1.284, 6.213, 5.637], [4.322, 0.418, 8.041], [8.618, 6.639, 3.278], [4.246, 6.75, 2.254], [0.449, 9.874, 9.872], [3.284, 1.757, 3.612], [1.784, 8.562, 1.754], [9.145, 10.178, 6.12], [3.214, 3.732, 1.882], [3.026, 4.815, 6.857], [4.729, 8.268, 4.461], [5.387, 3.36, 3.405], [9.495, 3.081, 11.135], [6.525, 2.18, 7.953], [0.004, 4.908, 10.277], [6.232, 6.093, 3.864], [5.385, 4.63, 7.971], [0.918, 1.463, 4.672], [3.329, 3.166, 8.872], [6.502, 10.413, 3.853], [3.696, 7.823, 0.155], [10.183, 7.673, 10.043], [5.603, 6.297, 10.967], [1.736, 5.831, 2.722], [11.019, 1.142, 10.526], [1.485, 7.488, 9.622], [1.805, 11.035, 0.462], [2.847, 1.973, 6.393], [10.287, 7.666, 5.254], [10.843, 9.984, 1.419], [0.68, 3.609, 1.244], [8.042, 4.352, 7.86], [0.624, 10.098, 5.466], [2.214, 5.651, 0.415], [7.836, 8.795, 10.216], [1.936, 0.705, 9.08], [4.18, 10.548, 2.095], [10.574, 5.209, 4.205], [11.119, 8.533, 7.691], [7.337, 8.332, 4.971], [6.753, 4.725, 1.356], [2.084, 3.824, 4.64], [3.191, 5.825, 9.182], [6.687, 3.958, 10.06]], "Si": [[8.648, 5.718, 7.24], [9.66, 10.784, 2.172], [0.14, 8.446, 9.235], [2.28, 2.265, 4.959], [3.79, 4.558, 8.229], [1.874, 4.596, 1.703], [4.728, 6.813, 3.88], [8.592, 7.431, 9.81], [9.537, 1.451, 11.086], [2.496, 5.204, 5.399], [6.675, 3.714, 8.443], [1.021, 0.13, 10.237], [4.839, 0.183, 0.89], [10.876, 6.2, 5.467], [10.573, 4.2, 0.398], [0.426, 11.167, 4.344], [7.647, 6.859, 4.547], [4.228, 2.704, 2.55], [6.865, 5.219, 11.068], [9.406, 5.204, 3.086], [4.558, 10.484, 9.211], [1.22, 10.018, 1.581], [5.086, 7.335, 0.884]]}}, "run_times": ["melt and quench on the learned potential PET-MAD-S 1.6, 6 runs (99 to 102 atoms): 3,842 to 4,333 s each on 4 vCPUs (AMD EPYC, Intel Xeon).", "r²SCAN+rVV10 relaxation in VASP, 6 runs (99 to 102 atoms): 175 to 383 s each on 16 vCPUs (AMD EPYC, Intel Xeon).", "r²SCAN response to a field in VASP, 4 runs (99 to 102 atoms): 692 to 1,531 s each on 16 vCPUs (AMD EPYC, Intel Xeon).", "r²SCAN+rVV10 force constants in VASP, 4 runs (99 to 102 atoms): 385 to 464 s each on 16 vCPUs (AMD EPYC, Intel Xeon).", "r²SCAN+rVV10 elastic constants in VASP, 6 runs (99 to 102 atoms): 600 to 1,109 s each on 16 vCPUs (AMD EPYC, Intel Xeon).", "HSE06 levels in VASP, 4 runs (99 to 102 atoms): 95 to 164 s each on 16 vCPUs (AMD EPYC, Intel Xeon).", "r²SCAN optical spectrum in VASP, 4 runs (99 to 102 atoms): 328 to 402 s each on 16 vCPUs (AMD EPYC, Intel Xeon).", "r²SCAN response to a field in VASP (again, by damped steps, as the Born charges had missed their sum rule), 2 runs (99 to 102 atoms): 1,189 to 1,891 s each on 16 vCPUs (AMD EPYC, Intel Xeon)."]}